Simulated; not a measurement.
{"formula": "Nb3SeIBr3Cl3", "space_group": "P3m1", "property": "refractive index and optical absorption", "method": {"name": "r²SCAN+rVV10 by independent particles, moved to HSE06's gap, without excitons, local fields, phonons or spin–orbit coupling", "program": "dft", "known_error": "In our tests on 54 crystals with direct gaps over 1.2 eV, it missed the refractive index measured below the gap by 3% on average, while Abbe numbers were about a quarter too high, and absorption near the edge was often only half the measured."}, "notes": ["Local fields would lower the index and the absorption most for light polarised perpendicular to its layers. In our tests on four layered semiconductors, that index less the one within the layers was 0.2 to 0.6 too high, so a large birefringence may be half the real one, and a small one many times too small or of the wrong sign. If p, d or f levels of I form a band edge, spin–orbit coupling mixes them, which can brighten a weak or forbidden transition, though not one that parity forbids, and can shrink the spread between polarisations.", "The onsets share the error of HSE06's gap. We have no test on such crystals, and in our tests on other compounds of early transition metals HSE06 was usually wider than the measured gap, mostly an edge of absorption, by 0.4 to 1.0 eV."], "caution": "Some of these results are doubtful; see the notes after them.", "values": {"refractive_index_at_long_wavelengths": 2.6, "electronic_permittivity": 6.78, "refractive_index_at_589_nm": 2.45, "refractive_index_at_589_nm_by_polarisation": {"across c": 2.37, "along c": 2.64}, "birefringence_at_long_wavelengths": 0.37, "birefringence_at_589_nm": 0.27, "abbe_number": null, "onset_of_direct_absorption_at_1_per_μm_eV": 1.63, "onset_above_band_gap_eV": 0.0, "onset_of_direct_absorption_at_10_per_μm_eV": 1.84, "direct_absorption_at_589_nm_per_μm": 5.3, "efficiency_of_an_ideal_solar_cell_0.5_μm_thick_by_direct_absorption_percent": 26.8}, "structure": {"cell": {"a": 7.133, "c": 6.388}, "sites": [["Nb", "3d", 0.1338, 0.8662, 0], ["Se", "1a", 0, 0, 0.2986], ["I", "1b", "1/3", "2/3", 0.739], ["Br", "3d", 0.502, 0.498, 0.22], ["Cl", "3d", 0.8375, 0.1625, 0.7574]], "relaxed_in": "r²SCAN+rVV10", "starting_structure": "a calculated one from the Open Quantum Materials Database"}, "ground_state": {"method": "r²SCAN+rVV10", "program": "dft", "energy_above_hull_meV_per_atom": 0, "magnetic_order": "none"}, "notes_on_the_results": {"notes": ["Every transition is moved up by 0.67 eV, which makes the least direct gap 1.63 eV, as in HSE06. That is also its band gap.", "The transition across r²SCAN+rVV10's least direct gap, at M, is weak: its Kane energy 2|p|²/m is 0.07 eV, as a mean over polarisations (0.11 across c and 0.00 along c). The first transition at that point whose mean Kane energy is 1 eV or more lies 2.12 eV higher.", "Some polarisation reaches 1 per μm at 1.63 eV, and at 2.44 eV all of them do, a spread of 0.81 eV. By axis, it is first reached at 1.63 eV across c and 2.30 eV along c. In between, the strongest absorption falls back to 0.00 per μm, at 2.24 eV.", "Up to 9 eV, the mean ε₂, smoothed by 0.1 eV, has 5 peaks, of which the lowest in energy and the most prominent are 2.9 at 1.9 eV, 2.7 at 2.6 eV, 8.8 at 3.9 eV and 7.4 at 6.4 eV.", "Light of 589 nm lies above the direct gap, so the index there is the real part of a complex one, which we haven't tested and which can change fast with the wavelength. The mean index rises by 0.0586 from 656 to 486 nm, for an Abbe number of 24.7, which doesn't count, since the crystal absorbs at or near those wavelengths.", "Sunlight (AM1.5G) offers 24.5 mA/cm² above the band gap of 1.63 eV, of which a film 500 nm thick on a mirror, with no reflection at its front, absorbs 21.8. With only the radiative loss of a perfect absorber with that gap, a film's efficiency would be 26.8%.", "The remaining notes are on the crystal's structure and ground state.", "At its size, the gap in r²SCAN+rVV10 is typically 20 to 40% too narrow, by our tests, and can be under half the real one."]}, "run_times": {"this_property": ["HSE06 single point with band energies (11 atoms, 80 k-points, bands at 4 k-points): 1.7 min on 16 vCPUs (Intel Xeon).", "r²SCAN+rVV10 single point with independent-particle optics (11 atoms, 150 k-points, 124 bands, k·p interpolation between the k-points): 1.7 min on 4 vCPUs (Intel Xeon).", "r²SCAN+rVV10 single point with independent-particle optics (11 atoms, 150 k-points, 1 k-point for the optics, 32 empty bands): 70 s on 4 vCPUs (Intel Xeon).", "Together these used 38 vCPU-minutes."]}}